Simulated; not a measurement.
{"formula": "CaMg14Si", "space_group": "Amm2", "property": "Bader charges", "method": {"name": "r²SCAN, with Bader's analysis of the density", "program": "our DFT code", "known_error": "In our tests on over 100 crystals, our DFT code's and VASP's mean charges of an element differed by 0.01 e in the median, and by about 0.3 e at most, in perchlorates, where our DFT code's match a calculation with all the electrons."}, "notes": ["A Bader charge is not an oxidation state: in a salt it's usually smaller, and in an alloy it also counts how the atoms share the space.", "Our own script averages the atoms' charges, and gives any maximum of the density on a bond between two like atoms of a non-metal or metalloid to those atoms.", "Electrons between the atoms, as in an electride, count as an atom's unless the density has a maximum there."], "caution": "Some of these results are doubtful; see the notes after them.", "structure": {"cell": {"a": 10.306, "b": 6.22, "c": 11.346}, "sites": [["Ca", "2a", 0, 0, 0], ["Mg", "2b", 0.5, 0, 0.0115], ["Mg", "2b", 0.5, 0, 0.5077], ["Mg", "4c", 0.229, 0, 0.3556], ["Mg", "4c", 0.2602, 0, 0.8445], ["Mg", "4d", 0, 0.2415, 0.748], ["Mg", "4e", 0.5, 0.2447, 0.2606], ["Mg", "8f", 0.253, 0.2482, 0.5999], ["Si", "2a", 0, 0, 0.5258]], "relaxed_in": "r²SCAN", "starting_structure": "a calculated one from the Alexandria database"}, "values": {"mean_charges_e": {"Ca": 1.18, "Mg": null, "Si": -2.71}, "mean_basin_volumes_Å3": {"Ca": 15.3, "Mg": 20.5, "Si": 45.4}, "electrons_outside_the_atoms_per_formula_unit": null}, "ground_state": {"method": "r²SCAN", "program": "our DFT code", "energy_above_hull_meV_per_atom": 107, "magnetic_order": "none"}, "notes_on_the_results": {"notes": ["The density has maxima away from the nuclei, whose 1.59 electrons per formula unit belong to no atom.", "Some are so faint that a small change of the density could remove them. Mg has +0.22 e with them and about +0.11 without, so its charge is not settled.", "The basins leave out 4% of the cell, where the density is under 0.001 electrons per bohr³ or belongs to no atom.", "The remaining notes are on the crystal's structure and ground state.", "Learned potentials relaxed some other structures of this formula and put them higher, and DFT didn't calculate them, so one may still be lower."]}, "run_times": {"this_property": ["Our DFT code, r²SCAN single point with Bader charges (16 atoms, 648 k-points): 23 s on 16 vCPUs (AMD EPYC)."]}}